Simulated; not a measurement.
{"formula": "Fe3Ni20B6", "space_group": "Fm-3m", "property": "electric field gradients and quadrupole couplings", "method": {"name": "r²SCAN", "program": "our DFT code", "known_error": "In our tests on 74 crystals, none a known magnet or with a U, 83 quadrupole couplings lay typically 10% from the measured ones, but small ones can be far off, and in four salts with nearly degenerate d orbitals Fe's Mössbauer splittings were mostly 1.6 to 3 times too large."}, "notes": ["The gradients are for atoms at rest. Vzz is the tensor's principal value of largest size. A coupling is the size of eQVzz/h, for the isotope's tabulated quadrupole moment Q (Stone, IAEA, INDC(NDS)-0833, 2021). A site's number counts its element's sites in the structure's order.", "The gradients are those of the magnetic state, whose order, uneven filling of the orbitals or slight distortion can give a site a gradient or an asymmetry that the structure's symmetry forbids. Where it makes a site's atoms differ, the largest is given. An NQR line leaves out the hyperfine field of that order, which would split it.", "The remaining notes are on the crystal's structure and ground state.", "r²SCAN can give a metal moments that are too large, or that the real one lacks, and can choose the wrong order."], "caution": "Some of these results are doubtful; see the notes after them.", "structure": {"cell": {"a": 10.371}, "sites": [["Fe", "4a", 0, 0, 0], ["Fe", "8c", 0.25, 0.25, 0.25], ["Ni", "32f", 0.382, 0.382, 0.382], ["Ni", "48h", 0, 0.1694, 0.1694], ["B", "24e", 0.2724, 0, 0]], "relaxed_in": "r²SCAN", "starting_structure": "a calculated one from the Materials Project"}, "values": {"sites": {"Fe1": {"Vzz_1e21_V_per_m2": 0.0}, "Fe2": {"Vzz_1e21_V_per_m2": 0.0}, "Ni1": {"Vzz_1e21_V_per_m2": 2.17, "asymmetry": 0.0, "isotope": "61Ni", "quadrupole_coupling_size_MHz": 8.51, "highest_NQR_line_MHz": 4.25}, "Ni2": {"Vzz_1e21_V_per_m2": -0.87, "asymmetry": 0.29, "isotope": "61Ni", "quadrupole_coupling_size_MHz": 3.43, "highest_NQR_line_MHz": 1.74}, "B": {"Vzz_1e21_V_per_m2": 0.26, "asymmetry": 0.0, "Vzz_axis": "along ⟨100⟩", "isotope": "11B", "quadrupole_coupling_size_MHz": 0.251, "highest_NQR_line_MHz": 0.126}}}, "ground_state": {"method": "r²SCAN", "program": "our DFT code", "energy_above_hull_meV_per_atom": 0, "magnetic_order": "ferromagnetic"}, "notes_on_the_results": {"notes": ["Among the atoms of B, Vzz lies along 3 different directions.", "By Löwdin's projections, B's p orbital along the axis of Vzz holds 0.96 electrons, and the two across it 0.99 each on average. These counts move charge from anions to cations, so they compare only between sites with like neighbours, and to about 0.03 electron. In our tests an imbalance of under 0.2 electron followed the gradient poorly.", "The gradient at Ni1 and Ni2 is less sure than the known error says. In our repeats of gradients over 0.3 × 10²¹ V/m² that passed our other checks, our DFT code's and VASP's sizes differed by over a quarter at 17 of 48 sites of Ni and 12 of 44 of Ir, against 4% of all others.", "At Ni1 and Ni2, a coarser mesh of k-points may change the gradient by up to a quarter, or by 0.04 × 10²¹ V/m² where it is small."]}, "run_times": {"this_property": ["Our DFT code, r²SCAN single point with electric field gradients, 2 runs (29 atoms, spin-polarised): 43 s (7×7×7 k-mesh) and 59 s (6×6×6 k-mesh) on 16 vCPUs (AMD EPYC).", "Our DFT code, r²SCAN single point (29 atoms, 8×8×8 k-mesh, spin-polarised): 75 s on 16 vCPUs (AMD EPYC).", "Together these used 47 vCPU-minutes."]}}